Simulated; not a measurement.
{"formula": "C6H6Cl2CuN4", "space_group": "P-1", "property": "relaxed structure and formation energy", "method": {"name": "r²SCAN+rVV10", "program": "dft", "known_error": "On molecular and organic crystals with hydrogen in our tests, none with a Hubbard U, it put 14 formation energies 0.1 eV per atom below their measured enthalpies, and made volumes 5% too small, on average. Its competing phases and elements may have used any of our builds. Put on one zero, their energies agreed within 0.13 meV per atom in nine of ten, but about one magnetic run in fifty ended in another state."}, "notes": ["The hull is built from a list of measured and predicted phases of these elements, in the same method. Most of those were relaxed by a learned potential and then loosely by DFT, which in a few left the potential's cell as it was.", "In our tests the cohesive energies of 22 transition metals missed by 0.4 eV per atom on average, and a compound carries its elements' errors in proportion.", "The formation energy leaves out zero-point energy, which matters with so much hydrogen.", "The cohesive energy is relative to free atoms, and not to free molecules.", "An organic compound can lie far above the hull and still keep, since its bonds change only over high barriers.", "The groups are judged by their atoms' distances, and leave out bonds to metals.", "A label such as C1 counts that element's sites, in the structure's order.", "The formation energy is relative to fcc Cu, graphite, N₂ molecules, H₂ molecules and Cl₂ molecules.", "Another structure of this formula may hold other molecules, as an isomer does, and then isn't a form of the same compound.", "r²SCAN binds monovalent Cu in halides too weakly against divalent Cu and the metal, by 0.3 to 0.5 eV for each Cu atom in our tests against measurement. So it makes the real CuCl, CuBr and CuI unstable, and halides with less Cu too stable.", "Without a U, the gap in r²SCAN+rVV10 of a compound with moments on an open d shell can be several times too narrow.", "r²SCAN+rVV10 can choose the wrong magnetic order, or give one to a crystal that really has none."], "caution": "Some of these results are doubtful; see the notes after them.", "structure": {"cell": {"a": 6.693, "b": 7.91, "c": 9.668, "alpha": 67.99, "beta": 71.57, "gamma": 90.39}, "sites": [["Cu", "2i", 0.2052, 0.4217, 0.0588], ["C", "2i", 0.2131, 0.1786, 0.3778], ["C", "2i", 0.2158, 0.1369, 0.5292], ["C", "2i", 0.2377, 0.2803, 0.576], ["C", "2i", 0.2614, 0.4598, 0.4676], ["C", "2i", 0.263, 0.4914, 0.3159], ["C", "2i", 0.2973, 0.6835, 0.195], ["N", "2i", 0.2356, 0.3528, 0.2728], ["N", "2i", 0.307, 0.6716, 0.045], ["N", "2i", 0.3491, 0.8189, 0.928], ["N", "2i", 0.3889, 0.9431, 0.8129], ["H", "2i", 0.1682, 0.7591, 0.231], ["H", "2i", 0.1922, 0.0734, 0.3354], ["H", "2i", 0.1984, -0.0054, 0.61], ["H", "2i", 0.236, 0.253, 0.6951], ["H", "2i", 0.281, 0.5751, 0.4992], ["H", "2i", 0.4478, 0.757, 0.1787], ["Cl", "2i", 0.1652, 0.1363, 0.0686], ["Cl", "2i", 0.2067, 0.5498, 0.8068]], "relaxed_in": "r²SCAN+rVV10", "before_relaxation": {"source": "a measured one from the Crystallography Open Database", "space_group": "P-1", "cell": {"a": 6.818, "b": 8.021, "c": 9.739, "alpha": 68.06, "beta": 71.71, "gamma": 89.38}, "sites": [["Cu", "2i", 0.204, 0.4188, 0.0612], ["C", "2i", 0.2119, 0.1804, 0.3816], ["C", "2i", 0.2142, 0.1412, 0.5307], ["C", "2i", 0.2391, 0.2818, 0.576], ["C", "2i", 0.2626, 0.4575, 0.4684], ["C", "2i", 0.2633, 0.4885, 0.3183], ["C", "2i", 0.2959, 0.6778, 0.1977], ["N", "2i", 0.235, 0.3524, 0.275], ["N", "2i", 0.3064, 0.6623, 0.0494], ["N", "2i", 0.3407, 0.8104, 0.9336], ["N", "2i", 0.3745, 0.9349, 0.8239], ["H", "2i", 0.1792, 0.7448, 0.2297], ["H", "2i", 0.1933, 0.0832, 0.3518], ["H", "2i", 0.199, 0.019, 0.6021], ["H", "2i", 0.2401, 0.2578, 0.679], ["H", "2i", 0.2782, 0.5564, 0.4969], ["H", "2i", 0.4269, 0.7431, 0.1851], ["Cl", "2i", 0.174, 0.1373, 0.0712], ["Cl", "2i", 0.2032, 0.5484, 0.8111]]}}, "values": {"formation_energy_eV_per_atom": -0.044, "energy_above_hull_meV_per_atom": 330, "cohesive_energy_eV_per_atom": 4.58, "band_gap_eV": 1.35, "gap_is_direct": false, "least_direct_gap_eV": 1.46, "density_g_per_cm3": 2.0, "volume_Å3_per_atom": 11.72, "magnetic_order": "ferromagnetic", "kind_of_order_is_decided_in_this_method": false, "net_moment_μB_per_formula_unit": 1.0, "covalent_groups_of_non_metals_per_formula_unit": {"C6H6N4": 1}, "dimensions_of_bonding": 0, "is_polar": false, "nearest_neighbours_Å": {"C–H": 1.08, "N–N": 1.12, "C–N": 1.34, "Cu–N": 2.01, "Cu–Cl": 2.23}, "neighbours": {"Cu": "2 N at 2.01 and 2.03 Å (79° apart) and 3 Cl (1 at 2.23, 1 at 2.26 and 1 at 2.70 Å) [CuN₂Cl₃ square pyramid]", "C1": "1 H at 1.08 Å, 1 N at 1.34 Å and 1 C at 1.38 Å (N–C–C 122°)", "C2, C3 and C4": "1 H at 1.08 to 1.09 Å and 2 C at 1.38 to 1.39 Å (C–C–C 119°)", "C5": "1 N at 1.34 Å and 2 C at 1.39 and 1.49 Å", "C6": "2 H at 1.10 Å (109° apart), 1 N at 1.47 Å and 1 C at 1.49 Å (N–C–C 107°)", "N1": "2 C at 1.34 Å (119° apart) and 1 Cu at 2.01 Å", "N2": "1 N at 1.23 Å, 1 C at 1.47 Å (N–N–C 116°) and 1 Cu at 2.03 Å", "N3": "2 N at 1.12 and 1.23 Å (173° apart)", "N4": "1 N at 1.12 Å", "H1, H2, H3, H4, H5 and H6": "1 C at 1.08 to 1.10 Å", "Cl1": "1 Cu at 2.23 Å", "Cl2": "2 Cu at 2.26 and 2.70 Å (85° apart)"}, "shortest_distances_of_other_pairs_Å": {"Cu–C": 2.88, "Cu–Cu": 3.37}, "lowest_mixture_of_other_formulas": [{"formula": "NH4Cl", "space_group": "P-43m", "share_of_atoms": 0.474, "formation_energy_eV_per_atom": -0.706, "structure_is_from": "the Materials Project"}, {"formula": "C", "share_of_atoms": 0.316}, {"formula": "N2", "space_group": "P4_2/mnm", "share_of_atoms": 0.132, "formation_energy_eV_per_atom": -0.047, "structure_is_from": "the Materials Project"}, {"formula": "Cu3Cl4", "space_group": "I-42m", "share_of_atoms": 0.046, "formation_energy_eV_per_atom": -0.725, "structure_is_from": "OQMD"}, {"formula": "Cu", "share_of_atoms": 0.033}], "energy_above_that_mixture_meV_per_atom": 330}, "measured": ["Measured at 173 K: a = 6.818 Å, b = 8.021 Å, c = 9.739 Å, α = 68.06°, β = 71.71° and γ = 89.38° (Brotherton et al., Organic letters, 2009; COD 1504248). The relaxed volume is 4.3% smaller. In the measured cell, the relaxed fractional coordinates put every atom but H within 0.12 Å of its measured place, and every H within 0.21 Å. A measured place of H is often rough, above all where it was found with X-rays, which hardly see H and put it too near the atom that it is bonded to.", "Measured: volume 12.25 Å³/atom (173 K, diffraction)."], "notes_on_the_results": {"notes": ["DFT reaches this structure both by itself and after a learned potential has taken the relaxation's first steps. No distortion of lower symmetry was looked for, except any that an order of spins or orbitals brings, so the crystal may be unstable against one.", "Another state ties with parallel spins, which are shown by convention.", "The lowest orders that were compared lie within 1 meV per magnetic atom of each other, so in this method the crystal would order only below about 10 K, if at all, unless other pairs of spins couple more strongly.", "Through its 2 N and 3 Cl, Cu shares an edge with 1 Cu. That count leaves out C.", "The strongest bonds, judged by their lengths, form separate Cu₂C₁₂N₈H₁₂Cl₄ groups, and the shortest contact between those is H–H at 2.51 Å. Between atoms other than H it is C–N at 3.11 Å.", "Another structure of this formula, in space group P2_1, lies 150 meV per atom below the crystal. That structure has a formation energy of −0.194 eV per atom and 11.0 Å³ per atom, and is listed with 38 atoms in its primitive cell. On its own mesh of k-points, that structure's gap is 1.4 eV in r²SCAN+rVV10 (a full calculation may find another magnetic order, and a gap that differs by about 1 eV). The Materials Project or the COD lists a sample in that space group.", "The magnetic order is undecided, since the lowest states are too close to rank with confidence.", "The gap depends on the order: in r²SCAN+rVV10 and on the same k-points, another state, with opposed spins and no net moment, has a gap that is 0.08 eV wider.", "The band gap runs from the top of the valence bands at the zone-boundary point k = (0, 0.5, 0.5) in the majority spin to the bottom of the conduction bands at the zone-boundary point k = (0, 0.5, 0) in the other. The least direct gap within one spin lies at a point near k = (0.39, 0.37, −0.08). Here k is in the reciprocal axes of the conventional cell."]}, "run_times": {"relaxation_and_ground_state": ["The learned potential PET-MAD, first guess at the structure, which DFT may not use (38 atoms): 27 s on 4 vCPUs (AMD EPYC).", "r²SCAN+rVV10 single point, 25 runs: from 5 s (38 atoms, 18 k-points, light settings) to 17 s (38 atoms, 36 k-points, spin-polarised) on 16 vCPUs (AMD EPYC), summing to 4.4 min.", "r²SCAN+rVV10 relaxation, 5 runs (spin-polarised): from 27 s (38 atoms, 18 k-points, 12 steps) to 70 s (38 atoms, 36 k-points, 14 steps) on 16 vCPUs (AMD EPYC), summing to 3.9 min.", "r²SCAN+rVV10 single point with band energies, 2 runs (38 atoms, 120 k-points, spin-polarised): 47 s (bands at 52 k-points) and 79 s (bands at 96 k-points) on 16 vCPUs (AMD EPYC).", "Together these used 2.8 vCPU-hours."]}}